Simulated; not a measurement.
{"series": "Core levels after adsorption of BH3 on the metals, nitrides and oxides that meet in selective deposition", "what_changes": "the surface", "about": "These values are gathered from the members' own records, and the series may have further members that aren't given here. A pair of members is compared in the methods that have both. The methods disagree on it if two put it in opposite orders, each by more than any stated margin, and it's otherwise too close to tell if one is within that margin. Signs are counted likewise. A percentage is null where the mean size is within the margin. Agreement between methods doesn't show that they're right.", "quantities": [{"quantity": "B 1s binding energy from the Fermi level, in eV", "methods_and_checks": ["Plane-wave PAW DFT in VASP 6.6.1, as the difference of total energies with and without a core hole, corrected on a surface for the hole's periodic images. Each functional takes the same structure, which r²SCAN+rVV10 in our DFT code relaxed, mostly from a learned potential's proposal. Each element's binding energies are tied to one measured line, so the functionals' agreement on their size shows little, and it's their changes between members that test them. The runs have a frozen core, and on our test molecules r²SCAN's 2p shifts of Al, Si, P and S were on average 6 to 7% larger than all-electron PySCF's, by up to 0.6 eV, and some metals' were off by as large a share or more. A small shift whose initial- and final-state parts nearly cancel can be off by a larger one. A member with unlike atoms of an element gives the sort that its note names. Unless the quantity names an element, that atom can be of another element from one member to the next, as the one that binds comes first. Outside metals each face has its own zero, its vacuum level, so a change of binding energy between faces includes that of their potentials, and spectra wouldn't show it as it stands. Members can differ in their site and coverage, and their own records have the known errors."], "members": [{"member": "bare Cu(111)", "note": "1s of B in BH3, bonded to 3 H, and to 3 Cu of the surface; its sort is unchecked against measurements", "r²SCAN": 187.78, "RPBE": 188.21, "PBEsol": 188.11}, {"member": "bare Ru(0001)", "note": "1s of B in BH3, bonded to 3 H, and to 3 Ru of the surface; its sort is unchecked against measurements", "r²SCAN": 188.77, "RPBE": 189.13, "PBEsol": 189.02}, {"member": "Ru(0001), with a quarter layer of O in hcp hollows (2×2)", "note": "1s of B in BH3, bonded to 3 H, and to 3 Ru of the surface; its sort is unchecked against measurements", "r²SCAN": 188.3, "RPBE": 188.72, "PBEsol": 188.63}, {"member": "bare Mo(110)", "note": "1s of B in BH3, bonded to 3 H, and to 3 Mo of the surface; its sort is unchecked against measurements", "r²SCAN": 188.33, "RPBE": 188.73, "PBEsol": 188.63}, {"member": "bare TiN(100)", "note": "1s of B in BH3, bonded to 3 H, and to N and 2 Ti of the surface; its sort is unchecked against measurements", "r²SCAN": 190.03, "RPBE": 190.28, "PBEsol": 190.12}], "agreement": {"margin": 0.1, "all methods": {"on_each_member's_sign": {"agree": 5, "disagree": 0}, "on_each_pair's_order": {"agree": 9, "disagree": 0, "too_close_to_tell": 1}}, "RPBE against r²SCAN": {"on_each_member's_sign": {"agree": 5, "disagree": 0}, "on_each_pair's_order": {"agree": 9, "disagree": 0, "too_close_to_tell": 1}, "mean_difference": 0.372, "mean_absolute_difference_as_percent_of_the_mean_size": 0.2, "mean_absolute_difference_in_changes_between_members_as_percent_of_their_mean_size": 8.5}, "PBEsol against r²SCAN": {"on_each_member's_sign": {"agree": 5, "disagree": 0}, "on_each_pair's_order": {"agree": 9, "disagree": 0, "too_close_to_tell": 1}, "mean_difference": 0.26, "mean_absolute_difference_as_percent_of_the_mean_size": 0.1, "mean_absolute_difference_in_changes_between_members_as_percent_of_their_mean_size": 11.3}}}, {"quantity": "shift from free BH3's B bonded to 3 H, in eV", "methods_and_checks": ["Plane-wave PAW DFT in VASP 6.6.1, as the difference of total energies with and without a core hole, corrected on a surface for the hole's periodic images. Each functional takes the same structure, which r²SCAN+rVV10 in our DFT code relaxed, mostly from a learned potential's proposal. Each element's binding energies are tied to one measured line, so the functionals' agreement on their size shows little, and it's their changes between members that test them. The runs have a frozen core, and on our test molecules r²SCAN's 2p shifts of Al, Si, P and S were on average 6 to 7% larger than all-electron PySCF's, by up to 0.6 eV, and some metals' were off by as large a share or more. A small shift whose initial- and final-state parts nearly cancel can be off by a larger one. A member with unlike atoms of an element gives the sort that its note names. Unless the quantity names an element, that atom can be of another element from one member to the next, as the one that binds comes first. Outside metals each face has its own zero, its vacuum level, so a change of binding energy between faces includes that of their potentials, and spectra wouldn't show it as it stands. Members can differ in their site and coverage, and their own records have the known errors."], "members": [{"member": "bare Cu(111)", "note": "1s of B in BH3, bonded to 3 H, and to 3 Cu of the surface; counted from free BH3's B bonded to 3 H; its sort is unchecked against measurements", "r²SCAN": -5.21, "RPBE": -5.4, "PBEsol": -5.16}, {"member": "bare Ru(0001)", "note": "1s of B in BH3, bonded to 3 H, and to 3 Ru of the surface; counted from free BH3's B bonded to 3 H; its sort is unchecked against measurements", "r²SCAN": -4.02, "RPBE": -4.23, "PBEsol": -4.0}, {"member": "Ru(0001), with a quarter layer of O in hcp hollows (2×2)", "note": "1s of B in BH3, bonded to 3 H, and to 3 Ru of the surface; counted from free BH3's B bonded to 3 H; its sort is unchecked against measurements", "r²SCAN": -4.32, "RPBE": -4.48, "PBEsol": -4.25}, {"member": "bare Mo(110)", "note": "1s of B in BH3, bonded to 3 H, and to 3 Mo of the surface; counted from free BH3's B bonded to 3 H; its sort is unchecked against measurements", "r²SCAN": -4.87, "RPBE": -5.05, "PBEsol": -4.82}, {"member": "bare TiN(100)", "note": "1s of B in BH3, bonded to 3 H, and to N and 2 Ti of the surface; counted from free BH3's B bonded to 3 H; its sort is unchecked against measurements", "r²SCAN": -5.1, "RPBE": -5.32, "PBEsol": -5.17}, {"member": "Si(100)-(2×1), with one H on each dimer atom", "note": "1s of B in BH3, bonded to 4 H, and to Si of the surface; counted from free BH3's B bonded to 3 H; its sort is unchecked against measurements", "r²SCAN": -4.85, "HSE06": -4.89, "PBEsol": -5.05}, {"member": "β-Si₃N₄(0001) with 6.0 NH₂ and 6.0 NH per nm²", "note": "1s of B in BH3, bonded to 3 H, and to N of the surface; counted from free BH3's B bonded to 3 H; its sort is unchecked against measurements", "r²SCAN": -5.83, "HSE06": -5.87, "PBEsol": -5.99}, {"member": "hydroxylated α-Al₂O₃(0001), with 15.3 bridging OH per nm²", "note": "1s of B in BH3, bonded to 3 H, and to O of the surface; counted from free BH3's B bonded to 3 H; its sort is unchecked against measurements", "r²SCAN": -4.57, "HSE06": -4.6, "PBEsol": -4.73}, {"member": "hydroxylated monoclinic HfO₂(-111), with 2.3 terminal OH and 2.3 bridging OH per nm²", "note": "1s of B in BH3, bonded to 3 H, and to O of the surface; counted from free BH3's B bonded to 3 H; its sort is unchecked against measurements", "r²SCAN": -3.21, "HSE06": -3.18, "PBEsol": -3.42}, {"member": "amorphous SiO₂ with 4.1 OH per nm²", "note": "1s of B in BH3, bonded to 3 H, and to O of the surface; counted from free BH3's B bonded to 3 H; its sort is unchecked against measurements", "r²SCAN": -3.23, "HSE06": -3.22, "PBEsol": -3.42}, {"member": "α-cristobalite SiO₂(101) with 4.9 single silanols per nm²", "note": "1s of B in BH3, bonded to 3 H, and to O of the surface; counted from free BH3's B bonded to 3 H; its sort is unchecked against measurements", "r²SCAN": -2.94, "HSE06": -2.92, "PBEsol": -3.12}, {"member": "α-cristobalite SiO₂(101) with 2.4 OSiMe₃ and 2.4 OH per nm²", "note": "1s of B in BH3, bonded to 3 H, and to O of the surface; counted from free BH3's B bonded to 3 H; its sort is unchecked against measurements", "r²SCAN": -3.83, "HSE06": -3.82, "PBEsol": -4.02}], "agreement": {"margin": 0.1, "all methods": {"on_each_member's_sign": {"agree": 12, "disagree": 0}, "on_each_pair's_order": {"agree": 61, "disagree": 0, "too_close_to_tell": 5}}, "PBEsol against r²SCAN": {"on_each_member's_sign": {"agree": 12, "disagree": 0}, "on_each_pair's_order": {"agree": 61, "disagree": 0, "too_close_to_tell": 5}, "mean_difference": -0.0975, "mean_absolute_difference_as_percent_of_the_mean_size": 3.0, "mean_absolute_difference_in_changes_between_members_as_percent_of_their_mean_size": 11.8}, "HSE06 against r²SCAN": {"on_each_member's_sign": {"agree": 7, "disagree": 0}, "on_each_pair's_order": {"agree": 20, "disagree": 0, "too_close_to_tell": 1}, "mean_difference": -0.00571, "mean_absolute_difference_as_percent_of_the_mean_size": 0.6, "mean_absolute_difference_in_changes_between_members_as_percent_of_their_mean_size": 2.8}, "RPBE against r²SCAN": {"on_each_member's_sign": {"agree": 5, "disagree": 0}, "on_each_pair's_order": {"agree": 9, "disagree": 0, "too_close_to_tell": 1}, "mean_difference": -0.192, "mean_absolute_difference_as_percent_of_the_mean_size": 4.1, "mean_absolute_difference_in_changes_between_members_as_percent_of_their_mean_size": 4.7}}}, {"quantity": "shift from the substrate's own line, of a surface atom that the species has changed, in eV", "methods_and_checks": ["Plane-wave PAW DFT in VASP 6.6.1, as the difference of total energies with and without a core hole, corrected on a surface for the hole's periodic images. Each functional takes the same structure, which r²SCAN+rVV10 in our DFT code relaxed, mostly from a learned potential's proposal. Each element's binding energies are tied to one measured line, so the functionals' agreement on their size shows little, and it's their changes between members that test them. The runs have a frozen core, and on our test molecules r²SCAN's 2p shifts of Al, Si, P and S were on average 6 to 7% larger than all-electron PySCF's, by up to 0.6 eV, and some metals' were off by as large a share or more. A small shift whose initial- and final-state parts nearly cancel can be off by a larger one. A member with unlike atoms of an element gives the sort that its note names. Unless the quantity names an element, that atom can be of another element from one member to the next, as the one that binds comes first. Outside metals each face has its own zero, its vacuum level, so a change of binding energy between faces includes that of their potentials, and spectra wouldn't show it as it stands. Members can differ in their site and coverage, and their own records have the known errors."], "members": [{"member": "bare Cu(111)", "note": "2p3/2 of surface Cu bonded to H and 9 Cu, and to B of the species; its sort is unchecked against measurements", "r²SCAN": 0.03, "RPBE": 0.04, "PBEsol": 0.04}, {"member": "bare Ru(0001)", "note": "3d5/2 of surface Ru bonded to H and 9 Ru, and to B of the species; its sort is unchecked against measurements", "r²SCAN": -0.2, "RPBE": -0.2, "PBEsol": -0.2}, {"member": "Ru(0001), with a quarter layer of O in hcp hollows (2×2)", "note": "3d5/2 of surface Ru bonded to O and 9 Ru, and to B of the species; its sort is unchecked against measurements", "r²SCAN": -0.05, "RPBE": -0.05, "PBEsol": -0.05}, {"member": "bare Mo(110)", "note": "3d5/2 of surface Mo bonded to H and 10 Mo, and to B of the species; its sort is unchecked against measurements", "r²SCAN": -0.15, "RPBE": -0.16, "PBEsol": -0.16}, {"member": "bare TiN(100)", "note": "2p3/2 of surface Ti bonded to H and 5 N, and to B of the species; its sort is unchecked against measurements", "r²SCAN": 0.1, "RPBE": 0.07, "PBEsol": 0.06}, {"member": "Si(100)-(2×1), with one H on each dimer atom", "note": "2p3/2 of surface Si bonded to H and 3 Si, and to B of the species; its sort is unchecked against measurements", "r²SCAN": 0.97, "HSE06": 1.0, "PBEsol": 0.88}, {"member": "β-Si₃N₄(0001) with 6.0 NH₂ and 6.0 NH per nm²", "note": "1s of surface N bonded to 2 H and Si, and to B of the species; its sort is unchecked against measurements", "r²SCAN": 2.91, "HSE06": 2.93, "PBEsol": 2.76}, {"member": "hydroxylated α-Al₂O₃(0001), with 15.3 bridging OH per nm²", "note": "1s of surface O bonded to H and 2 Al, and to B of the species; its sort is unchecked against measurements", "r²SCAN": 2.66, "HSE06": 2.68, "PBEsol": 2.57}, {"member": "hydroxylated monoclinic HfO₂(-111), with 2.3 terminal OH and 2.3 bridging OH per nm²", "note": "1s of surface O bonded to 3 Hf, and to B of the species; its sort is unchecked against measurements", "r²SCAN": 1.32, "HSE06": 1.34, "PBEsol": 1.29}, {"member": "amorphous SiO₂ with 4.1 OH per nm²", "note": "1s of surface O bonded to H and Si, and to B of the species; its sort is unchecked against measurements", "r²SCAN": 0.92, "HSE06": 0.96, "PBEsol": 0.98}, {"member": "α-cristobalite SiO₂(101) with 4.9 single silanols per nm²", "note": "1s of surface O bonded to H and Si, and to B of the species; its sort is unchecked against measurements", "r²SCAN": 1.89, "HSE06": 1.91, "PBEsol": 1.89}, {"member": "α-cristobalite SiO₂(101) with 2.4 OSiMe₃ and 2.4 OH per nm²", "note": "1s of surface O bonded to H and Si, and to B of the species; its sort is unchecked against measurements", "r²SCAN": 2.0, "HSE06": 2.02, "PBEsol": 2.01}], "agreement": {"margin": 0.1, "all methods": {"on_each_member's_sign": {"agree": 9, "disagree": 0, "too_close_to_tell": 3}, "on_each_pair's_order": {"agree": 61, "disagree": 0, "too_close_to_tell": 5}}, "PBEsol against r²SCAN": {"on_each_member's_sign": {"agree": 9, "disagree": 0, "too_close_to_tell": 3}, "on_each_pair's_order": {"agree": 61, "disagree": 0, "too_close_to_tell": 5}, "mean_difference": -0.0275, "mean_absolute_difference_as_percent_of_the_mean_size": 3.7, "mean_absolute_difference_in_changes_between_members_as_percent_of_their_mean_size": 4.8}, "HSE06 against r²SCAN": {"on_each_member's_sign": {"agree": 7, "disagree": 0}, "on_each_pair's_order": {"agree": 20, "disagree": 0, "too_close_to_tell": 1}, "mean_difference": 0.0243, "mean_absolute_difference_as_percent_of_the_mean_size": 1.3, "mean_absolute_difference_in_changes_between_members_as_percent_of_their_mean_size": 0.8}, "RPBE against r²SCAN": {"on_each_member's_sign": {"agree": 2, "disagree": 0, "too_close_to_tell": 3}, "on_each_pair's_order": {"agree": 6, "disagree": 0, "too_close_to_tell": 4}, "mean_difference": -0.006, "mean_absolute_difference_as_percent_of_the_mean_size": 9.4, "mean_absolute_difference_in_changes_between_members_as_percent_of_their_mean_size": 11.5}}}, {"quantity": "B 1s binding energy from the clean face's vacuum level, in eV", "methods_and_checks": ["Plane-wave PAW DFT in VASP 6.6.1, as the difference of total energies with and without a core hole, corrected on a surface for the hole's periodic images. Each functional takes the same structure, which r²SCAN+rVV10 in our DFT code relaxed, mostly from a learned potential's proposal. Each element's binding energies are tied to one measured line, so the functionals' agreement on their size shows little, and it's their changes between members that test them. The runs have a frozen core, and on our test molecules r²SCAN's 2p shifts of Al, Si, P and S were on average 6 to 7% larger than all-electron PySCF's, by up to 0.6 eV, and some metals' were off by as large a share or more. A small shift whose initial- and final-state parts nearly cancel can be off by a larger one. A member with unlike atoms of an element gives the sort that its note names. Unless the quantity names an element, that atom can be of another element from one member to the next, as the one that binds comes first. Outside metals each face has its own zero, its vacuum level, so a change of binding energy between faces includes that of their potentials, and spectra wouldn't show it as it stands. Members can differ in their site and coverage, and their own records have the known errors."], "members": [{"member": "Si(100)-(2×1), with one H on each dimer atom", "note": "1s of B in BH3, bonded to 4 H, and to Si of the surface; its sort is unchecked against measurements", "r²SCAN": 192.99, "HSE06": 192.8, "PBEsol": 193.14}, {"member": "β-Si₃N₄(0001) with 6.0 NH₂ and 6.0 NH per nm²", "note": "1s of B in BH3, bonded to 3 H, and to N of the surface; its sort is unchecked against measurements", "r²SCAN": 192.01, "HSE06": 191.82, "PBEsol": 192.2}, {"member": "hydroxylated α-Al₂O₃(0001), with 15.3 bridging OH per nm²", "note": "1s of B in BH3, bonded to 3 H, and to O of the surface; its sort is unchecked against measurements", "r²SCAN": 193.26, "HSE06": 193.08, "PBEsol": 193.46}, {"member": "hydroxylated monoclinic HfO₂(-111), with 2.3 terminal OH and 2.3 bridging OH per nm²", "note": "1s of B in BH3, bonded to 3 H, and to O of the surface; its sort is unchecked against measurements", "r²SCAN": 194.63, "HSE06": 194.5, "PBEsol": 194.77}, {"member": "amorphous SiO₂ with 4.1 OH per nm²", "note": "1s of B in BH3, bonded to 3 H, and to O of the surface; its sort is unchecked against measurements", "r²SCAN": 194.61, "HSE06": 194.46, "PBEsol": 194.77}, {"member": "α-cristobalite SiO₂(101) with 4.9 single silanols per nm²", "note": "1s of B in BH3, bonded to 3 H, and to O of the surface; its sort is unchecked against measurements", "r²SCAN": 194.9, "HSE06": 194.76, "PBEsol": 195.07}, {"member": "α-cristobalite SiO₂(101) with 2.4 OSiMe₃ and 2.4 OH per nm²", "note": "1s of B in BH3, bonded to 3 H, and to O of the surface; its sort is unchecked against measurements", "r²SCAN": 194.01, "HSE06": 193.86, "PBEsol": 194.17}], "agreement": {"margin": 0.1, "all methods": {"on_each_member's_sign": {"agree": 7, "disagree": 0}, "on_each_pair's_order": {"agree": 20, "disagree": 0, "too_close_to_tell": 1}}, "HSE06 against r²SCAN": {"on_each_member's_sign": {"agree": 7, "disagree": 0}, "on_each_pair's_order": {"agree": 20, "disagree": 0, "too_close_to_tell": 1}, "mean_difference": -0.161, "mean_absolute_difference_as_percent_of_the_mean_size": 0.1, "mean_absolute_difference_in_changes_between_members_as_percent_of_their_mean_size": 2.3}, "PBEsol against r²SCAN": {"on_each_member's_sign": {"agree": 7, "disagree": 0}, "on_each_pair's_order": {"agree": 20, "disagree": 0, "too_close_to_tell": 1}, "mean_difference": 0.167, "mean_absolute_difference_as_percent_of_the_mean_size": 0.1, "mean_absolute_difference_in_changes_between_members_as_percent_of_their_mean_size": 2.0}}}]}